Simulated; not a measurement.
{"formula": "EuTmCuS3", "space_group": "Cmcm", "property": "effective masses", "method": {"name": "r²SCAN without spin–orbit coupling or phonons, as the bare bands' conductivity masses, averaged over each edge's carriers at 300 K", "program": "Our DFT code and BoltzTraP2 26.3.1", "known_error": "We have no test on magnets or on bands as narrow as its holes', whose masses depend strongly on the functional, and whose real carriers often hop as small polarons."}, "notes": ["A carrier's mass is the harmonic mean over directions.", "The distance to the next band is the least at one k-point, among the states within 0.1 eV of the edge.", "A density-of-states mass is that of one band with both spins which would hold as many carriers.", "Spin–orbit coupling on its heavy atoms can change the masses markedly.", "Real 4f levels, which are left out, can lie within the gap, and then take the place of a band edge.", "The moments are held in their order, which a real crystal may have lost at 300 K. Another order, even of nearly the same energy, can halve or double a heavy mass.", "Values are capped at 50 mₑ. A heavier mass is only rough, and the interpolation's noise can make it far too light.", "r²SCAN puts europium's filled 4f states too high, so the holes here may be theirs where a real crystal's aren't.", "Coordinates of k are in the reciprocal axes of the conventional cell.", "The remaining notes are on the crystal's structure and ground state.", "Tm is calculated as trivalent, with its 4f electrons held in the core, so their moment and levels are left out. Its PAW file is pslibrary's, regenerated with an added f projector that was set by agreement with VASP.", "r²SCAN can make the volume of a compound of divalent Eu 5% too small. Tm's empty 4f level may really lie below the conduction band, and narrow the gap.", "r²SCAN puts europium's filled 4f states too high, so the real gap may be much wider than r²SCAN's.", "r²SCAN can choose the wrong magnetic order, or give one to a crystal that really has none."], "caution": "Some of these results are doubtful; see the notes after them.", "structure": {"cell": {"a": 3.875, "b": 12.784, "c": 10.035}, "sites": [["Eu", "4c", 0, 0.2502, 0.25], ["Tm", "4a", 0, 0, 0], ["Cu", "4c", 0, 0.5265, 0.25], ["S", "4c", 0, 0.9222, 0.25], ["S", "8f", 0, 0.3627, 0.568]], "relaxed_in": "r²SCAN", "starting_structure": "a calculated one from the Materials Project"}, "values": {"electron_mass_mₑ": 0.81, "electron_masses_by_direction_mₑ": {"along a": 0.47, "along c": 1.2, "along b": 1.4}, "electron_density_of_states_mass_mₑ": 0.82, "effective_density_of_conduction_states_at_300_K_per_cm3": 1.9e+19, "conduction_bottom_at": "zone-boundary point k = (0, 1, 0)", "distance_to_the_next_conduction_band_of_its_spin_eV": 0.4, "distance_to_the_conduction_bottom_of_the_other_spin_eV": 0.02, "hole_mass_mₑ": "over 50", "hole_masses_by_direction_mₑ": {"along a": "over 50", "along b": "over 50", "along c": "over 50"}, "hole_density_of_states_mass_mₑ": 38, "effective_density_of_valence_states_at_300_K_per_cm3": 5.9e+21, "valence_top_at": "near k = (0, 0.5, 0)", "distance_to_the_next_valence_band_of_its_spin_eV": 0.0, "distance_to_the_valence_top_of_the_other_spin_eV": 1.34}, "ground_state": {"method": "r²SCAN", "program": "our DFT code", "energy_above_hull_meV_per_atom": 0, "magnetic_order_without_the_4f_moments_of_Tm": "ferromagnetic", "kind_of_order_is_decided_in_this_method": false}, "notes_on_the_results": {"notes": ["Holes, whose edge lies at a point near k = (0, 0.5, 0): 57 mₑ along a, 91 along b and 110 along c, with a harmonic mean of 79. Their density-of-states mass, that of one band with both spins which would hold as many carriers as all their valleys do, is 37.9 mₑ. At the edge's own wavevector, the next band of its spin lies 0.03 eV lower. Among the states within 0.1 eV of the edge, that vertical distance falls to zero. The other spin's edge lies about 1.34 eV lower.", "HSE06 puts the valence top at Γ, so the holes' masses may differ from these.", "The gap of these bands, 0.20 eV, is well under HSE06's, 1.50, so their edges may be other states than the real ones, or have other shapes.", "A check of the slopes at some points suggests that the interpolation makes the holes about 12% too heavy.", "The remaining notes are on the crystal's structure and ground state.", "The magnetic order is undecided, since the lowest states are too close to rank with confidence."]}, "run_times": {"this_property": ["Our DFT code, r²SCAN single point with band energies, 6 runs (12 atoms, 160 k-points, spin-polarised): from 17 s (bands at 23 k-points) to 36 s (bands at 320 k-points) on 16 vCPUs (AMD EPYC), summing to 2.7 min.", "BoltzTraP2, band interpolation and Boltzmann transport (12 atoms, 18 bands, 344 irreducible k-points): 24 s on 4 vCPUs (Intel Xeon).", "Together these used 44 vCPU-minutes."]}}